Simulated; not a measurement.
{"formula": "Na3RhH4", "space_group": "Cmcm", "property": "spin–orbit splittings at the band edges", "method": {"name": "r²SCAN with spin–orbit coupling", "program": "dft", "known_error": "In our tests on 11 semiconductors with no atom heavier than tellurium, r²SCAN's split-off energies were typically 5% under the measured ones (in Carrier and Wei, arXiv:cond-mat/0403409), while its gaps are usually too narrow, and its spin splittings have had only one test against measurement (Sakano et al., arXiv:1205.3005)."}, "notes": ["The bands, and so the gap, were made self-consistent with spin–orbit coupling, with no atom moved.", "The crystal has an inversion, which with time reversal keeps every level twofold, so no band's spins are split.", "Coordinates of k are in the reciprocal axes of the conventional cell."], "values": {"r²SCAN_gap_without_the_coupling_eV": 0.97, "r²SCAN_gap_with_the_coupling_eV": 0.94, "valence_top_at": "near k = (0.5, 0, 0)", "conduction_bottom_at": "near k = (0.56, 0, 0)", "valence_spin_splitting_meV": 0, "valence_spin_splitting_coefficient_α_eV_Å": 0, "conduction_spin_splitting_meV": 0, "conduction_spin_splitting_coefficient_α_eV_Å": 0}, "structure": {"cell": {"a": 4.473, "b": 9.761, "c": 9.741}, "sites": [["Na", "4c", 0, 0.0199, 0.25], ["Na", "8f", 0, 0.3338, 0.0765], ["Rh", "4c", 0, 0.7006, 0.25], ["H", "8f", 0, 0.1808, 0.625], ["H", "8f", 0, 0.4258, 0.6346]], "relaxed_in": "r²SCAN", "starting_structure": "a guess, made by putting other elements into another crystal's structure, and relaxing or resizing it with learned potentials"}, "ground_state": {"method": "r²SCAN", "program": "dft", "energy_above_hull_meV_per_atom": 7, "magnetic_order": "none"}, "notes_on_the_results": {"notes": ["Without the coupling, neither edge is a threefold level that lies clear of the other bands, so no split-off energy is given.", "The remaining notes are on the crystal's structure and ground state.", "At its size, the gap in r²SCAN is typically 20 to 40% too narrow, by our tests, and can be under half the real one."]}, "run_times": {"this_property": ["r²SCAN+SOC single point with band energies (16 atoms, 48 k-points, with a search for the band edges over many further k-points): 12 s on 16 vCPUs (Intel Xeon)."]}}